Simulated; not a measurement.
{"formula": "Ag3Au2Br8", "space_group": "P-1", "property": "plasma frequency and Fermi velocity", "method": {"name": "r²SCAN+rVV10", "program": "The DFT code and BoltzTraP2 26.3.1", "known_error": "In our tests on 28 metals, its plasma frequencies missed the measured ones by 13% in the median and were mostly too high, most of all in the magnets Fe and FeSn, at 1.7 and 2.6 times the measured."}, "notes": ["BoltzTraP2 interpolated the bands from 846 irreducible k-points. The sums over the Fermi surface are at 300 K, without spin–orbit coupling. The plasma frequency is Drude's, unscreened. All electrons are taken to have one mean free path λ, which isn't calculated. Correlations that make electrons heavier are left out."], "caution": "Some of these results are doubtful; see the notes after them.", "values": {"plasma_frequency_eV": 2.44, "rms_fermi_velocity_1e5_m_per_s": 4.66, "resistivity_times_mean_free_path_1e-16_ohm_m2": 40.8, "lowest_plasma_frequency_eV": 0.23, "highest_plasma_frequency_eV": 4.09, "resistivity_times_mean_free_path_along_best_axis_1e-16_ohm_m2": 14.4, "resistivity_times_mean_free_path_along_worst_axis_1e-16_ohm_m2": null}, "structure": {"cell": {"a": 7.185, "b": 7.367, "c": 9.384, "alpha": 106.48, "beta": 117.09, "gamma": 111.21}, "sites": [["Ag", "1a", 0, 0, 0], ["Ag", "2i", -0.1729, 0.6749, 0.5271], ["Au", "2i", 0.0868, 0.6892, 0.2493], ["Br", "2i", 0.1537, 0.1319, 0.774], ["Br", "2i", 0.3129, 0.4949, 0.266], ["Br", "2i", 0.3921, 0.9917, 0.245], ["Br", "2i", 0.2299, 0.6263, 0.7621]], "relaxed_in": "r²SCAN+rVV10", "starting_structure": "a calculated one from the Alexandria database"}, "ground_state": {"method": "r²SCAN+rVV10", "program": "dft", "energy_above_hull_meV_per_atom": 37, "magnetic_order": "none"}, "notes_on_the_results": {"notes": ["The plasma frequency is 4.09 eV along [110], 1.00 along [1−10] and 0.23 normal to the ab plane, with a root mean square of 2.44. On their own k-mesh, these sums have 0.28 states per eV and atom at the Fermi level.", "The resistivity times λ is 14.4 × 10⁻¹⁶ Ω m² along [110], 256 at 2° from [1−10] and 3900 normal to the ab plane, with a harmonic mean of 40.8. A product of over 999 isn't given as a value, since it is only rough, and the k-mesh's noise can make it far too low.", "Its free electrons move almost only along one direction. Such a metal often opens a gap by a Peierls distortion, which needs a larger cell or less symmetry than the relaxation allows.", "The remaining notes are on the crystal's structure and ground state.", "The crystal's relaxation moved far from the starting structure.", "The crystal's strongest bonds, judged by their lengths, formed layers before its relaxation, and now form a three-dimensional network.", "In our runs, under 1% of the halogen-rich crystals that began from a measured structure were metals without moments. So the real crystal may distort, split its valences or take moments, and have a gap, though HSE06 seldom opened one in such a metal's own structure."]}, "run_times": {"this_property": ["r²SCAN+rVV10 single point with band energies, 5 runs (13 atoms, 150 k-points): from 25 s (bands at 122 k-points) to 78 s (bands at 846 k-points) on 16 vCPUs (Intel Xeon), summing to 4.0 min.", "BoltzTraP2, band interpolation and Boltzmann transport, 3 runs (13 atoms, 3 bands): from 2 s (122 irreducible k-points) to 6 s (846 irreducible k-points) on 4 vCPUs (AMD EPYC), summing to 11 s.", "Together these used 64 vCPU-minutes."]}}